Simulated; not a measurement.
{"series": "A molecule breaks one of a surface atom's bonds (the etchant: HF; the proton's relay: none; the surface: amorphous Si₂N₂O with 1.7 NH₂, 3.4 OH and 3.4 NH per nm²; the site: 2; the atom's end groups at first: F; the kind of bond: one to the solid; the earlier steps' gas: HF)", "what_changes": "the number of earlier steps on that atom, and where an atom has unlike bonds the one that breaks", "about": "These values are gathered from the members' own records, and the series may have further members that aren't given here. A pair of members is compared in the methods that have both. The methods disagree on it if two put it in opposite orders, each by more than any stated margin, and it's otherwise too close to tell if one is within that margin. Signs are counted likewise. A percentage is null where the mean size is within the margin. Agreement between methods doesn't show that they're right.", "quantities": [{"quantity": "the barrier from the lowest earlier minimum on the surface to the saddle, in eV", "methods_and_checks": ["Plane-wave PAW DFT on slabs in VASP 6.6.1, with no zero-point terms. A learned potential proposed the structures, r²SCAN+rVV10 converged them, and any other method is a single point on those. Where 17 saddles from the same search were set against experiments, mostly for small molecules on silicon and metals, r²SCAN+rVV10's energy from the gas was off by 0.38 eV on average (70% of their mean size), and too low in 16. Against seven measured activation energies of eliminations from silanes, halodisilanes and germanes in the gas, r²SCAN+rVV10 with zero-point terms was off by 0.18 eV on average (8%), and missed our mark on the changes between like reactions (0.28 eV off, or about 100% of their mean size). On those molecules ωB97M-V (7%) and CCSD(T) (5%) met our marks. The highest step of one atom's removal didn't predict the measured activation energies of eight whole etches of Si and SiO₂, and missed our mark. Three of those, all by halogens or their atoms, had a stage for which no path to a stable product was found, and the other five were off by 0.8 eV on average (about 80%). These checks, and any counts of repeated searches, are from calculations in our DFT code, another code. The quickest 26 of 28 steps that were searched afresh in both codes had the same sort of outcome, though in one a search found only a part of the path. Their r²SCAN+rVV10 barriers and other energies differed by a mean 0.018 eV (under 2%), and by at most 0.05 eV but for two reaction energies (0.13 and 0.28 eV), whose searches probably found different products. The other 2 weren't compared. RPBE has no dispersion term, so can put a state that dispersion binds, as it does a large adsorbed molecule, far too high. The methods' agreement is therefore also counted without it."], "members": [{"member": "0, (*N)(*O)₂SiF, bond to *N (a back bond)", "note": "Its own record lists a doubt.", "r²SCAN+rVV10": 1.47, "HSE06-D3(BJ)": 1.57, "rev-vdW-DF2": 1.46, "RPBE": 1.57}, {"member": "0, (*N)(*O)₂SiF, bond to *O (a back bond)", "note": "Its own record lists a doubt.", "r²SCAN+rVV10": 1.1, "HSE06-D3(BJ)": 1.2, "rev-vdW-DF2": 1.09, "RPBE": 1.29}], "agreement": {"margin": 0.03, "all methods but RPBE": {"on_each_member's_sign": {"agree": 2, "disagree": 0}, "on_each_pair's_order": {"agree": 1, "disagree": 0}}, "all methods": {"on_each_member's_sign": {"agree": 2, "disagree": 0}, "on_each_pair's_order": {"agree": 1, "disagree": 0}}, "HSE06-D3(BJ) against r²SCAN+rVV10": {"on_each_member's_sign": {"agree": 2, "disagree": 0}, "on_each_pair's_order": {"agree": 1, "disagree": 0}, "mean_difference": 0.1, "mean_absolute_difference_as_percent_of_the_mean_size": 7.8, "mean_absolute_difference_in_changes_between_members_as_percent_of_their_mean_size": 0.0}, "rev-vdW-DF2 against r²SCAN+rVV10": {"on_each_member's_sign": {"agree": 2, "disagree": 0}, "on_each_pair's_order": {"agree": 1, "disagree": 0}, "mean_difference": -0.01, "mean_absolute_difference_as_percent_of_the_mean_size": 0.8, "mean_absolute_difference_in_changes_between_members_as_percent_of_their_mean_size": 0.0}, "RPBE against r²SCAN+rVV10": {"on_each_member's_sign": {"agree": 2, "disagree": 0}, "on_each_pair's_order": {"agree": 1, "disagree": 0}, "mean_difference": 0.145, "mean_absolute_difference_as_percent_of_the_mean_size": 11.3, "mean_absolute_difference_in_changes_between_members_as_percent_of_their_mean_size": 24.3}}}, {"quantity": "the largest rise on the whole way from the reactants to the products, any desorption included, in eV", "methods_and_checks": ["Plane-wave PAW DFT on slabs in VASP 6.6.1, with no zero-point terms. A learned potential proposed the structures, r²SCAN+rVV10 converged them, and any other method is a single point on those. Where 17 saddles from the same search were set against experiments, mostly for small molecules on silicon and metals, r²SCAN+rVV10's energy from the gas was off by 0.38 eV on average (70% of their mean size), and too low in 16. Against seven measured activation energies of eliminations from silanes, halodisilanes and germanes in the gas, r²SCAN+rVV10 with zero-point terms was off by 0.18 eV on average (8%), and missed our mark on the changes between like reactions (0.28 eV off, or about 100% of their mean size). On those molecules ωB97M-V (7%) and CCSD(T) (5%) met our marks. The highest step of one atom's removal didn't predict the measured activation energies of eight whole etches of Si and SiO₂, and missed our mark. Three of those, all by halogens or their atoms, had a stage for which no path to a stable product was found, and the other five were off by 0.8 eV on average (about 80%). These checks, and any counts of repeated searches, are from calculations in our DFT code, another code. The quickest 26 of 28 steps that were searched afresh in both codes had the same sort of outcome, though in one a search found only a part of the path. Their r²SCAN+rVV10 barriers and other energies differed by a mean 0.018 eV (under 2%), and by at most 0.05 eV but for two reaction energies (0.13 and 0.28 eV), whose searches probably found different products. The other 2 weren't compared. RPBE has no dispersion term, so can put a state that dispersion binds, as it does a large adsorbed molecule, far too high. The methods' agreement is therefore also counted without it."], "members": [{"member": "0, (*N)(*O)₂SiF, bond to *N (a back bond)", "note": "Its own record lists a doubt.", "r²SCAN+rVV10": 1.47, "HSE06-D3(BJ)": 1.57, "rev-vdW-DF2": 1.46, "RPBE": 1.57}, {"member": "0, (*N)(*O)₂SiF, bond to *O (a back bond)", "note": "Its own record lists a doubt.", "r²SCAN+rVV10": 1.1, "HSE06-D3(BJ)": 1.2, "rev-vdW-DF2": 1.09, "RPBE": 1.29}], "agreement": {"margin": 0.03, "all methods but RPBE": {"on_each_member's_sign": {"agree": 2, "disagree": 0}, "on_each_pair's_order": {"agree": 1, "disagree": 0}}, "all methods": {"on_each_member's_sign": {"agree": 2, "disagree": 0}, "on_each_pair's_order": {"agree": 1, "disagree": 0}}, "HSE06-D3(BJ) against r²SCAN+rVV10": {"on_each_member's_sign": {"agree": 2, "disagree": 0}, "on_each_pair's_order": {"agree": 1, "disagree": 0}, "mean_difference": 0.1, "mean_absolute_difference_as_percent_of_the_mean_size": 7.8, "mean_absolute_difference_in_changes_between_members_as_percent_of_their_mean_size": 0.0}, "rev-vdW-DF2 against r²SCAN+rVV10": {"on_each_member's_sign": {"agree": 2, "disagree": 0}, "on_each_pair's_order": {"agree": 1, "disagree": 0}, "mean_difference": -0.01, "mean_absolute_difference_as_percent_of_the_mean_size": 0.8, "mean_absolute_difference_in_changes_between_members_as_percent_of_their_mean_size": 0.0}, "RPBE against r²SCAN+rVV10": {"on_each_member's_sign": {"agree": 2, "disagree": 0}, "on_each_pair's_order": {"agree": 1, "disagree": 0}, "mean_difference": 0.145, "mean_absolute_difference_as_percent_of_the_mean_size": 11.3, "mean_absolute_difference_in_changes_between_members_as_percent_of_their_mean_size": 24.3}}}, {"quantity": "the saddle's energy from the gas, in eV", "methods_and_checks": ["Plane-wave PAW DFT on slabs in VASP 6.6.1, with no zero-point terms. A learned potential proposed the structures, r²SCAN+rVV10 converged them, and any other method is a single point on those. Where 17 saddles from the same search were set against experiments, mostly for small molecules on silicon and metals, r²SCAN+rVV10's energy from the gas was off by 0.38 eV on average (70% of their mean size), and too low in 16. Against seven measured activation energies of eliminations from silanes, halodisilanes and germanes in the gas, r²SCAN+rVV10 with zero-point terms was off by 0.18 eV on average (8%), and missed our mark on the changes between like reactions (0.28 eV off, or about 100% of their mean size). On those molecules ωB97M-V (7%) and CCSD(T) (5%) met our marks. The highest step of one atom's removal didn't predict the measured activation energies of eight whole etches of Si and SiO₂, and missed our mark. Three of those, all by halogens or their atoms, had a stage for which no path to a stable product was found, and the other five were off by 0.8 eV on average (about 80%). These checks, and any counts of repeated searches, are from calculations in our DFT code, another code. The quickest 26 of 28 steps that were searched afresh in both codes had the same sort of outcome, though in one a search found only a part of the path. Their r²SCAN+rVV10 barriers and other energies differed by a mean 0.018 eV (under 2%), and by at most 0.05 eV but for two reaction energies (0.13 and 0.28 eV), whose searches probably found different products. The other 2 weren't compared. RPBE has no dispersion term, so can put a state that dispersion binds, as it does a large adsorbed molecule, far too high. The methods' agreement is therefore also counted without it."], "members": [{"member": "0, (*N)(*O)₂SiF, bond to *N (a back bond)", "note": "Its own record lists a doubt.", "r²SCAN+rVV10": 0.64, "HSE06-D3(BJ)": 0.81, "rev-vdW-DF2": 0.67, "RPBE": 1.09}, {"member": "0, (*N)(*O)₂SiF, bond to *O (a back bond)", "note": "Its own record lists a doubt.", "r²SCAN+rVV10": 0.27, "HSE06-D3(BJ)": 0.45, "rev-vdW-DF2": 0.31, "RPBE": 0.81}], "agreement": {"margin": 0.03, "all methods but RPBE": {"on_each_member's_sign": {"agree": 2, "disagree": 0}, "on_each_pair's_order": {"agree": 1, "disagree": 0}}, "all methods": {"on_each_member's_sign": {"agree": 2, "disagree": 0}, "on_each_pair's_order": {"agree": 1, "disagree": 0}}, "HSE06-D3(BJ) against r²SCAN+rVV10": {"on_each_member's_sign": {"agree": 2, "disagree": 0}, "on_each_pair's_order": {"agree": 1, "disagree": 0}, "mean_difference": 0.175, "mean_absolute_difference_as_percent_of_the_mean_size": 38.5, "mean_absolute_difference_in_changes_between_members_as_percent_of_their_mean_size": 2.7}, "rev-vdW-DF2 against r²SCAN+rVV10": {"on_each_member's_sign": {"agree": 2, "disagree": 0}, "on_each_pair's_order": {"agree": 1, "disagree": 0}, "mean_difference": 0.035, "mean_absolute_difference_as_percent_of_the_mean_size": 7.7, "mean_absolute_difference_in_changes_between_members_as_percent_of_their_mean_size": 2.7}, "RPBE against r²SCAN+rVV10": {"on_each_member's_sign": {"agree": 2, "disagree": 0}, "on_each_pair's_order": {"agree": 1, "disagree": 0}, "mean_difference": 0.495, "mean_absolute_difference_as_percent_of_the_mean_size": 108.8, "mean_absolute_difference_in_changes_between_members_as_percent_of_their_mean_size": 24.3}}}, {"quantity": "the adsorption energy, in eV", "methods_and_checks": ["Plane-wave PAW DFT on slabs in VASP 6.6.1, with no zero-point terms. A learned potential proposed the structures, r²SCAN+rVV10 converged them, and any other method is a single point on those. Where 17 saddles from the same search were set against experiments, mostly for small molecules on silicon and metals, r²SCAN+rVV10's energy from the gas was off by 0.38 eV on average (70% of their mean size), and too low in 16. Against seven measured activation energies of eliminations from silanes, halodisilanes and germanes in the gas, r²SCAN+rVV10 with zero-point terms was off by 0.18 eV on average (8%), and missed our mark on the changes between like reactions (0.28 eV off, or about 100% of their mean size). On those molecules ωB97M-V (7%) and CCSD(T) (5%) met our marks. The highest step of one atom's removal didn't predict the measured activation energies of eight whole etches of Si and SiO₂, and missed our mark. Three of those, all by halogens or their atoms, had a stage for which no path to a stable product was found, and the other five were off by 0.8 eV on average (about 80%). These checks, and any counts of repeated searches, are from calculations in our DFT code, another code. The quickest 26 of 28 steps that were searched afresh in both codes had the same sort of outcome, though in one a search found only a part of the path. Their r²SCAN+rVV10 barriers and other energies differed by a mean 0.018 eV (under 2%), and by at most 0.05 eV but for two reaction energies (0.13 and 0.28 eV), whose searches probably found different products. The other 2 weren't compared. RPBE has no dispersion term, so can put a state that dispersion binds, as it does a large adsorbed molecule, far too high. The methods' agreement is therefore also counted without it."], "members": [{"member": "0, (*N)(*O)₂SiF, bond to *N (a back bond)", "note": "Its own record lists a doubt.", "r²SCAN+rVV10": -0.83, "HSE06-D3(BJ)": -0.76, "rev-vdW-DF2": -0.79, "RPBE": -0.48}, {"member": "0, (*N)(*O)₂SiF, bond to *O (a back bond)", "note": "Its own record lists a doubt.", "r²SCAN+rVV10": -0.83, "HSE06-D3(BJ)": -0.76, "rev-vdW-DF2": -0.78, "RPBE": -0.48}], "agreement": {"margin": 0.03, "all methods but RPBE": {"on_each_member's_sign": {"agree": 2, "disagree": 0}, "on_each_pair's_order": {"agree": 0, "disagree": 0, "too_close_to_tell": 1}}, "all methods": {"on_each_member's_sign": {"agree": 2, "disagree": 0}, "on_each_pair's_order": {"agree": 0, "disagree": 0, "too_close_to_tell": 1}}, "HSE06-D3(BJ) against r²SCAN+rVV10": {"on_each_member's_sign": {"agree": 2, "disagree": 0}, "on_each_pair's_order": {"agree": 0, "disagree": 0, "too_close_to_tell": 1}, "mean_difference": 0.07, "mean_absolute_difference_as_percent_of_the_mean_size": 8.4, "mean_absolute_difference_in_changes_between_members_as_percent_of_their_mean_size": null}, "rev-vdW-DF2 against r²SCAN+rVV10": {"on_each_member's_sign": {"agree": 2, "disagree": 0}, "on_each_pair's_order": {"agree": 0, "disagree": 0, "too_close_to_tell": 1}, "mean_difference": 0.045, "mean_absolute_difference_as_percent_of_the_mean_size": 5.4, "mean_absolute_difference_in_changes_between_members_as_percent_of_their_mean_size": null}, "RPBE against r²SCAN+rVV10": {"on_each_member's_sign": {"agree": 2, "disagree": 0}, "on_each_pair's_order": {"agree": 0, "disagree": 0, "too_close_to_tell": 1}, "mean_difference": 0.35, "mean_absolute_difference_as_percent_of_the_mean_size": 42.2, "mean_absolute_difference_in_changes_between_members_as_percent_of_their_mean_size": null}}}, {"quantity": "the reaction energy, in eV", "methods_and_checks": ["Plane-wave PAW DFT on slabs in VASP 6.6.1, with no zero-point terms. A learned potential proposed the structures, r²SCAN+rVV10 converged them, and any other method is a single point on those. Where 17 saddles from the same search were set against experiments, mostly for small molecules on silicon and metals, r²SCAN+rVV10's energy from the gas was off by 0.38 eV on average (70% of their mean size), and too low in 16. Against seven measured activation energies of eliminations from silanes, halodisilanes and germanes in the gas, r²SCAN+rVV10 with zero-point terms was off by 0.18 eV on average (8%), and missed our mark on the changes between like reactions (0.28 eV off, or about 100% of their mean size). On those molecules ωB97M-V (7%) and CCSD(T) (5%) met our marks. The highest step of one atom's removal didn't predict the measured activation energies of eight whole etches of Si and SiO₂, and missed our mark. Three of those, all by halogens or their atoms, had a stage for which no path to a stable product was found, and the other five were off by 0.8 eV on average (about 80%). These checks, and any counts of repeated searches, are from calculations in our DFT code, another code. The quickest 26 of 28 steps that were searched afresh in both codes had the same sort of outcome, though in one a search found only a part of the path. Their r²SCAN+rVV10 barriers and other energies differed by a mean 0.018 eV (under 2%), and by at most 0.05 eV but for two reaction energies (0.13 and 0.28 eV), whose searches probably found different products. The other 2 weren't compared. RPBE has no dispersion term, so can put a state that dispersion binds, as it does a large adsorbed molecule, far too high. The methods' agreement is therefore also counted without it."], "members": [{"member": "0, (*N)(*O)₂SiF, bond to *N (a back bond)", "note": "Its own record lists a doubt.", "r²SCAN+rVV10": -0.77, "HSE06-D3(BJ)": -0.59, "rev-vdW-DF2": -0.51, "RPBE": 0.32}, {"member": "0, (*N)(*O)₂SiF, bond to *O (a back bond)", "note": "Its own record lists a doubt. It's to the lowest product found. The path's own is -0.46 eV in r²SCAN+rVV10.", "r²SCAN+rVV10": -0.51, "HSE06-D3(BJ)": -0.35, "rev-vdW-DF2": -0.39, "RPBE": -0.04}], "agreement": {"margin": 0.03, "all methods but RPBE": {"on_each_member's_sign": {"agree": 2, "disagree": 0}, "on_each_pair's_order": {"agree": 1, "disagree": 0}}, "all methods": {"on_each_member's_sign": {"agree": 1, "disagree": 1}, "on_each_pair's_order": {"agree": 0, "disagree": 1}}, "HSE06-D3(BJ) against r²SCAN+rVV10": {"on_each_member's_sign": {"agree": 2, "disagree": 0}, "on_each_pair's_order": {"agree": 1, "disagree": 0}, "mean_difference": 0.17, "mean_absolute_difference_as_percent_of_the_mean_size": 26.6, "mean_absolute_difference_in_changes_between_members_as_percent_of_their_mean_size": 7.7}, "rev-vdW-DF2 against r²SCAN+rVV10": {"on_each_member's_sign": {"agree": 2, "disagree": 0}, "on_each_pair's_order": {"agree": 1, "disagree": 0}, "mean_difference": 0.19, "mean_absolute_difference_as_percent_of_the_mean_size": 29.7, "mean_absolute_difference_in_changes_between_members_as_percent_of_their_mean_size": 53.8}, "RPBE against r²SCAN+rVV10": {"on_each_member's_sign": {"agree": 1, "disagree": 1}, "on_each_pair's_order": {"agree": 0, "disagree": 1}, "mean_difference": 0.78, "mean_absolute_difference_as_percent_of_the_mean_size": 121.9, "mean_absolute_difference_in_changes_between_members_as_percent_of_their_mean_size": 238.5}}}]}